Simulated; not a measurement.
{"material": "amorphous SiO₂/largely crystalline HfO₂ with an oxide layer of 50% Sc and 50% Ta, at 10.9×10¹⁴ cations/cm²", "family": "thinner and thicker dipole layers between amorphous silica and largely crystalline hafnia", "design": {"dopant": "Ta", "codopant": "Sc", "share": 50, "cations": 12}, "added_cations_1e14_per_cm2": {"Sc": 5.44, "Ta": 5.44}, "method": "Learned potentials made this structure. NEP89 quenched the two films, and PET-MAD relaxed them, and then, with every mass set to 25 u, melted the middle of the stack at 5000 K, held it at 3200 K for 4.5 ps, cooled it to 1400 K in 9 ps and then to 100 K, and relaxed it. r²SCAN at 500 eV (PAW, Γ point, dipole correction) then relaxed it for up to 12 steps, towards 0.12 eV/Å. Atoms tagged 0 stayed where the potentials put them, and those tagged 2 moved as one body. The undoped stacks' and crystalline oxides' values were calculated beforehand in the DFT code, with the same PAW files. A threshold shift is the vacuum step of a blank, which is the same stack with a layer of HfO₂, less this stack's. The blank's layer has as many cations as this one. What HSE06 adds to the blank is taken from a blank with eight. No cell was tested for whether bonds still join the silica to the hafnia.", "check_against_measurements": "At this dose the method failed its check. With La, Al and Y, mean shifts from the blank were 0.37 V off, where predicting no shift gives 0.29, though the three came out in the measured order. From the stack with no layer, which wasn't the check's zero, they were 0.20 V off. The measured values were interpolated or scaled from other doses, and the other elements and quantities are unchecked at this one. Measured with Sc alone, in other stacks: −0.05 V for a whole film of its oxide, with fixed charge taken out (Adachi et al., ECS Transactions 11(4), 157, 2007). Measured with Ta alone, in other stacks: about +0.1 V from a cap of unknown dose (Sato et al., VLSI Symposium 2008).", "limits": "There is no silicon channel, gate metal or fixed charge, and the layer was put at the interface by hand. The potentials have no explicit long-range electrostatics. PET-MAD's energies favour large dipoles more than r²SCAN's do, so it probably exaggerates differences between layers. The slab's free faces can set its gap. The melt's height is fixed by an assumed volume for each oxide, which the added thickness mostly repeats.", "note": "This is one small glass. Its step scatters from glass to glass by 0.6 to 1.2 V, depending on the layer, so only the mean of many is a prediction. A state's shares are as the DFT code divides it among the atoms, and another division would give other shares.", "zero_of_the_shifts": "The blank only adds HfO₂ to HfO₂, which should shift nothing, yet its vacuum step lies 0.41 ± 0.05 V from that of the stack with no layer, for an unknown cause. So the zero of these shifts is unsure by about that much, and those from the blank were mostly more negative than the measured ones. This layer's mean shift is negative from the blank and positive from the stack with no layer, so the calculation doesn't show which way it moves a threshold.", "threshold_shift_of_all_cells_V": {"mean": -0.111, "standard_error": 0.075, "cells": 128, "mean_from_the_stack_with_no_layer": 0.299}, "r2SCAN": {"vacuum_step_hafnia_less_silica_eV": -2.038, "slab_gap_eV": 3.749, "highest_filled_state_shares": {"O": 0.95, "Si": 0.03, "Hf": 0.0, "Ta": 0.0, "Sc": 0.01}, "lowest_empty_state_shares": {"O": 0.35, "Si": 0.0, "Hf": 0.15, "Ta": 0.48, "Sc": 0.02}, "threshold_shift_V": 0.685, "largest_force_left_eV_per_angstrom": 0.07, "dopants": {"Sc": {"effective_coordination_number": 4.44, "oxygen_bond_angstrom": 2.063, "share_of_its_oxygens_on_Si": 0.52, "share_of_its_oxygens_on_Hf": 0.35}, "Ta": {"effective_coordination_number": 5.17, "oxygen_bond_angstrom": 1.953, "share_of_its_oxygens_on_Si": 0.28, "share_of_its_oxygens_on_Hf": 0.45}}, "Si_O_Si_bridges": 37, "oxygens_on_one_Si": 22, "O_O_bonds": 0}, "structure_from_the_learned_potentials": {"cell_angstrom": [10.5, 10.5, 31.0], "elements": "O O O O Si Si O Si Si Si Si O O Si O O O O Si O O O Si O O O Si Si O Si Si Si Si O O O O Si O O O Si O Si O O O O Si O O O O O O Si Si O Si O O O O O Si O O O O Si O O Hf O O O O O O O O O O O O O O Hf O Hf O Hf O O Hf O O O O O Hf Hf O Hf O O O O O Hf O Hf Hf Hf O Hf O Hf O Hf O O O O O O Hf Hf Hf O Hf O O O Hf Hf Hf O O O O Hf Hf O O O Ta Ta O O O O Sc O O Ta Ta O Sc O O Sc O Ta O O O Sc O O Sc O O Ta O O Sc O O O", "tags": "111001101011111101001001001001000101011101111011100000110100111010100101112111121122211222112212121121212222222112221212121211122212112121121112111111111111111111111111111111111111", "positions_angstrom": [[1.574, 3.915, 11.39], [9.953, 8.604, 14.678], [0.631, 6.104, 13.444], [1.158, 9.436, 7.471], [10.282, 9.322, 8.278], [5.855, 8.503, 14.15], [1.963, 8.178, 15.542], [3.871, 9.848, 6.786], [7.341, 6.407, 15.638], [7.702, 5.45, 6.737], [3.551, 0.369, 9.674], [4.458, 7.169, 11.095], [8.986, 5.471, 12.069], [9.205, 4.255, 18.393], [3.212, 5.663, 12.716], [3.263, 10.475, 16.438], [6.388, 6.367, 6.538], [0.43, 10.269, 12.194], [8.786, 3.986, 9.13], [4.925, 8.612, 6.616], [10.336, 4.235, 9.45], [4.45, 1.598, 9.107], [5.206, 7.167, 7.299], [6.594, 1.337, 12.105], [5.641, 7.363, 8.864], [8.546, 9.056, 5.698], [3.723, 7.186, 12.516], [4.771, 2.083, 7.594], [7.656, 3.997, 6.003], [1.179, 4.85, 10.095], [1.164, 9.407, 5.86], [3.706, 4.853, 8.194], [9.131, 0.048, 6.101], [4.773, 4.991, 9.44], [3.899, 6.18, 7.258], [7.894, 3.748, 10.439], [9.299, 10.493, 7.73], [7.56, 4.812, 11.623], [10.109, 8.163, 17.306], [1.243, 0.158, 14.54], [9.624, 7.906, 7.817], [8.253, 1.01, 12.256], [0.735, 6.261, 10.759], [2.865, 8.863, 16.711], [4.538, 10.309, 10.872], [0.422, 7.996, 5.452], [2.176, 0.93, 10.295], [6.737, 6.029, 10.943], [5.417, 6.354, 10.099], [3.931, 3.467, 7.362], [6.352, 2.299, 7.462], [4.395, 0.877, 6.551], [0.125, 0.099, 5.394], [2.744, 9.601, 5.601], [6.971, 7.281, 17.011], [9.854, 9.42, 11.331], [9.46, 7.758, 6.182], [8.389, 10.052, 11.478], [7.792, 2.586, 6.808], [8.871, 6.288, 5.961], [7.052, 7.432, 14.414], [9.391, 1.93, 11.587], [2.553, 8.271, 12.444], [8.246, 1.367, 5.818], [5.34, 0.206, 12.207], [8.867, 2.793, 8.019], [6.748, 4.114, 12.805], [2.251, 5.004, 8.893], [7.91, 5.144, 8.343], [10.291, 6.396, 12.078], [3.472, 9.816, 8.374], [10.415, 9.332, 9.848], [1.828, 0.836, 17.782], [3.545, 4.388, 20.307], [1.441, 9.467, 25.603], [2.831, 0.691, 19.959], [8.14, 0.579, 19.751], [0.888, 4.614, 20.859], [8.875, 5.996, 15.669], [6.684, 5.969, 25.606], [3.057, 9.375, 21.895], [0.569, 1.989, 21.553], [1.756, 7.717, 23.786], [9.499, 9.472, 25.553], [9.495, 5.976, 25.561], [2.104, 5.53, 18.319], [5.933, 9.576, 18.412], [5.536, 0.719, 25.174], [4.286, 4.226, 23.593], [8.128, 5.972, 24.084], [0.284, 0.002, 19.415], [4.6, 7.594, 21.55], [4.286, 0.719, 23.588], [7.011, 4.221, 23.79], [9.56, 7.829, 21.424], [7.01, 0.72, 23.79], [2.918, 6.277, 21.97], [4.242, 5.979, 25.551], [9.214, 5.441, 19.478], [1.669, 4.916, 15.351], [5.54, 4.221, 25.178], [4.246, 0.648, 21.488], [7.01, 7.721, 23.792], [5.126, 4.096, 21.57], [1.759, 0.719, 23.786], [9.538, 0.721, 23.6], [9.498, 2.47, 25.555], [6.684, 9.471, 25.606], [1.756, 4.223, 23.78], [2.874, 9.468, 24.07], [4.243, 9.472, 25.543], [9.624, 0.696, 21.399], [1.814, 9.236, 20.27], [0.293, 0.719, 25.181], [9.537, 4.223, 23.601], [5.535, 7.72, 25.178], [0.806, 7.359, 20.37], [0.294, 4.22, 25.182], [8.161, 10.297, 16.856], [0.291, 7.718, 25.184], [8.429, 2.376, 21.909], [1.44, 5.966, 25.604], [8.269, 9.434, 21.924], [1.44, 2.473, 25.597], [8.636, 6.09, 21.966], [5.874, 2.121, 18.12], [7.226, 2.443, 19.598], [2.876, 5.97, 24.073], [8.126, 9.471, 24.082], [4.243, 2.471, 25.542], [9.181, 4.283, 21.249], [6.684, 2.47, 25.602], [7.002, 4.11, 20.691], [3.366, 2.466, 22.004], [8.128, 2.47, 24.08], [6.954, 9.422, 20.146], [2.875, 2.472, 24.068], [5.535, 5.93, 21.948], [5.719, 9.55, 15.363], [9.538, 7.718, 23.6], [6.358, 5.092, 15.682], [1.977, 2.868, 20.586], [1.161, 8.932, 13.639], [4.285, 7.719, 23.59], [0.327, 9.473, 21.685], [7.688, 3.842, 17.852], [5.746, 3.778, 16.967], [5.514, 7.295, 18.165], [8.482, 0.892, 13.859], [1.775, 2.716, 18.625], [9.957, 7.989, 12.101], [3.398, 7.576, 19.851], [6.137, 0.296, 16.769], [0.065, 0.43, 16.982], [6.032, 9.372, 12.791], [9.482, 9.644, 18.096], [2.081, 4.375, 13.479], [5.531, 9.546, 21.529], [5.599, 2.804, 13.657], [10.424, 4.238, 17.334], [4.073, 7.847, 17.062], [0.052, 6.916, 15.665], [1.955, 2.252, 16.252], [2.192, 5.958, 20.198], [6.109, 7.535, 19.995], [1.385, 2.549, 13.416], [2.083, 9.21, 18.137], [0.869, 1.81, 11.558], [4.574, 7.552, 13.848], [5.667, 1.912, 20.887], [2.745, 1.451, 14.568], [9.303, 2.99, 19.505], [4.388, 1.023, 13.268], [1.903, 4.063, 17.058], [5.406, 5.47, 18.215], [8.746, 8.515, 19.602], [9.623, 0.035, 15.161], [3.87, 3.891, 16.941], [3.654, 3.452, 14.026], [5.911, 2.368, 15.6]]}, "structure_after_r2SCAN": {"cell_angstrom": [10.5, 10.5, 31.0], "elements": "O O O O Si Si O Si Si Si Si O O Si O O O O Si O O O Si O O O Si Si O Si Si Si Si O O O O Si O O O Si O Si O O O O Si O O O O O O Si Si O Si O O O O O Si O O O O Si O O Hf O O O O O O O O O O O O O O Hf O Hf O Hf O O Hf O O O O O Hf Hf O Hf O O O O O Hf O Hf Hf Hf O Hf O Hf O Hf O O O O O O Hf Hf Hf O Hf O O O Hf Hf Hf O O O O Hf Hf O O O Ta Ta O O O O Sc O O Ta Ta O Sc O O Sc O Ta O O O Sc O O Sc O O Ta O O Sc O O O", "tags": "111001101011111101001001001001000101011101111011100000110100111010100101112111121122211222112212121121212222222112221212121211122212112121121112111111111111111111111111111111111111", "positions_angstrom": [[1.587, 3.796, 11.363], [10.014, 8.426, 14.724], [0.677, 5.961, 13.475], [1.158, 9.436, 7.471], [10.282, 9.322, 8.278], [5.969, 8.241, 14.091], [2.049, 7.932, 15.505], [3.871, 9.848, 6.786], [7.451, 6.124, 15.569], [7.702, 5.45, 6.737], [3.606, 0.331, 9.675], [4.47, 7.072, 11.088], [8.992, 5.396, 12.109], [9.318, 3.887, 18.356], [3.247, 5.492, 12.682], [3.407, 10.156, 16.439], [6.388, 6.367, 6.538], [0.493, 10.158, 12.212], [8.786, 3.986, 9.13], [4.925, 8.612, 6.616], [10.341, 4.21, 9.437], [4.45, 1.598, 9.107], [5.206, 7.167, 7.299], [6.65, 1.159, 12.141], [5.641, 7.363, 8.864], [8.546, 9.056, 5.698], [3.775, 7.013, 12.52], [4.771, 2.083, 7.594], [7.656, 3.997, 6.003], [1.194, 4.777, 10.095], [1.164, 9.407, 5.86], [3.706, 4.853, 8.194], [9.131, 0.048, 6.101], [4.804, 4.962, 9.412], [3.899, 6.18, 7.258], [7.92, 3.695, 10.439], [9.299, 10.493, 7.73], [7.569, 4.746, 11.625], [10.24, 7.841, 17.326], [1.309, -0.038, 14.565], [9.624, 7.906, 7.817], [8.31, 0.853, 12.292], [0.766, 6.164, 10.805], [2.983, 8.553, 16.679], [4.624, 10.228, 10.826], [0.422, 7.996, 5.452], [2.235, 0.847, 10.329], [6.765, 5.973, 10.937], [5.452, 6.315, 10.076], [3.931, 3.467, 7.362], [6.352, 2.299, 7.462], [4.395, 0.877, 6.551], [0.125, 0.099, 5.394], [2.744, 9.601, 5.601], [7.058, 6.99, 16.941], [9.921, 9.309, 11.346], [9.46, 7.758, 6.182], [8.446, 9.9, 11.519], [7.792, 2.586, 6.808], [8.871, 6.288, 5.961], [7.151, 7.142, 14.335], [9.399, 1.811, 11.606], [2.63, 8.122, 12.504], [8.246, 1.367, 5.818], [5.406, 0.012, 12.196], [8.867, 2.793, 8.019], [6.754, 4.005, 12.779], [2.251, 5.004, 8.893], [7.91, 5.144, 8.343], [10.322, 6.276, 12.12], [3.472, 9.816, 8.374], [10.444, 9.285, 9.851], [1.977, 0.501, 17.776], [3.681, 4.006, 20.298], [1.61, 9.057, 25.582], [2.968, 0.31, 19.944], [8.277, 0.196, 19.726], [1.03, 4.221, 20.845], [8.989, 5.728, 15.627], [6.853, 5.558, 25.584], [3.202, 8.974, 21.866], [0.716, 1.599, 21.527], [1.925, 7.306, 23.765], [9.668, 9.061, 25.532], [9.664, 5.566, 25.539], [2.212, 5.172, 18.315], [6.061, 9.24, 18.399], [5.705, 0.309, 25.153], [4.455, 3.816, 23.572], [8.297, 5.562, 24.062], [0.404, -0.371, 19.432], [4.747, 7.198, 21.52], [4.455, 0.309, 23.566], [7.18, 3.811, 23.769], [9.691, 7.431, 21.38], [7.18, 0.31, 23.768], [3.072, 5.883, 21.955], [4.411, 5.569, 25.53], [9.349, 5.057, 19.46], [1.756, 4.648, 15.341], [5.709, 3.81, 25.156], [4.386, 0.247, 21.461], [7.179, 7.31, 23.771], [5.271, 3.701, 21.544], [1.928, 0.309, 23.764], [9.707, 0.31, 23.578], [9.667, 2.06, 25.533], [6.854, 9.06, 25.584], [1.925, 3.812, 23.759], [3.043, 9.058, 24.048], [4.412, 9.061, 25.521], [9.775, 0.3, 21.375], [1.944, 8.852, 20.248], [0.462, 0.308, 25.159], [9.706, 3.812, 23.579], [5.704, 7.31, 25.157], [0.947, 6.968, 20.365], [0.463, 3.809, 25.16], [8.282, 10.023, 16.853], [0.46, 7.307, 25.163], [8.584, 1.972, 21.887], [1.609, 5.555, 25.583], [8.404, 9.03, 21.907], [1.61, 2.062, 25.576], [8.8, 5.682, 21.953], [5.995, 1.791, 18.063], [7.352, 2.056, 19.549], [3.045, 5.56, 24.051], [8.295, 9.06, 24.06], [4.412, 2.061, 25.52], [9.335, 3.884, 21.212], [6.854, 2.06, 25.58], [7.133, 3.698, 20.67], [3.527, 2.066, 21.986], [8.297, 2.06, 24.059], [7.084, 9.046, 20.128], [3.044, 2.062, 24.046], [5.68, 5.53, 21.914], [5.869, 9.264, 15.322], [9.707, 7.307, 23.578], [6.496, 4.786, 15.642], [2.129, 2.482, 20.574], [1.189, 8.76, 13.636], [4.454, 7.308, 23.568], [0.464, 9.067, 21.67], [7.804, 3.493, 17.819], [5.865, 3.471, 16.918], [5.624, 6.972, 18.122], [8.554, 0.727, 13.888], [1.933, 2.375, 18.616], [10.047, 7.885, 12.138], [3.53, 7.187, 19.825], [6.241, -0.016, 16.748], [0.201, 0.104, 17.013], [6.082, 9.15, 12.742], [9.595, 9.326, 18.094], [2.144, 4.193, 13.452], [5.671, 9.153, 21.52], [5.662, 2.62, 13.607], [10.538, 3.842, 17.303], [4.184, 7.523, 17.012], [0.145, 6.69, 15.634], [2.06, 1.932, 16.244], [2.328, 5.575, 20.176], [6.24, 7.174, 19.956], [1.444, 2.37, 13.386], [2.209, 8.874, 18.119], [0.88, 1.692, 11.533], [4.671, 7.305, 13.839], [5.803, 1.487, 20.824], [2.81, 1.244, 14.506], [9.414, 2.608, 19.46], [4.46, 0.796, 13.277], [2.013, 3.731, 17.02], [5.539, 5.146, 18.159], [8.877, 8.141, 19.585], [9.7, -0.143, 15.197], [3.979, 3.576, 16.908], [3.717, 3.256, 13.971], [5.984, 2.098, 15.532]]}, "run_times": ["melt and quench of 2 cells with the learned potential PET-MAD, 64 runs (180 atoms): 2,666 to 7,675 s each on 4 vCPUs (AMD EPYC, Intel Xeon).", "r²SCAN relaxation, 128 runs (180 atoms): 144 to 955 s each on 16 vCPUs (AMD EPYC, Intel Xeon).", "HSE06 single point, 4 runs (180 atoms): 532 to 933 s each on 16 vCPUs (AMD EPYC)."]}